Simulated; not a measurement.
{"formula": "Sc3Mg7", "space_group": "C2/m", "property": "plasma frequency and Fermi velocity", "method": {"name": "r²SCAN", "program": "The DFT code and BoltzTraP2 26.3.1", "known_error": "In our tests on 28 metals, its plasma frequencies missed the measured ones by 13% in the median and were mostly too high, most of all in the magnets Fe and FeSn, at 1.7 and 2.6 times the measured."}, "notes": ["BoltzTraP2 interpolated the bands from 5441 irreducible k-points. The sums over the Fermi surface are at 300 K, without spin–orbit coupling. The plasma frequency is Drude's, unscreened. All electrons are taken to have one mean free path λ, which isn't calculated. Correlations that make electrons heavier are left out."], "values": {"plasma_frequency_eV": 3.25, "rms_fermi_velocity_1e5_m_per_s": 3.62, "resistivity_times_mean_free_path_1e-16_ohm_m2": 18.5, "lowest_plasma_frequency_eV": 2.86, "highest_plasma_frequency_eV": 3.58, "resistivity_times_mean_free_path_along_best_axis_1e-16_ohm_m2": 15.8, "resistivity_times_mean_free_path_along_worst_axis_1e-16_ohm_m2": 22.2}, "structure": {"cell": {"a": 15.55, "b": 4.968, "c": 6.215, "beta": 107.86}, "sites": [["Sc", "2a", 0, 0, 0], ["Sc", "4i", 0.2033, 0, 0.7976], ["Mg", "2c", 0, 0, 0.5], ["Mg", "4i", 0.1995, 0, 0.2949], ["Mg", "4i", 0.3958, 0, 0.6111], ["Mg", "4i", 0.4024, 0, 0.1157]], "relaxed_in": "r²SCAN", "starting_structure": "a calculated one from the Alexandria database"}, "ground_state": {"method": "r²SCAN", "program": "dft", "energy_above_hull_meV_per_atom": 8, "magnetic_order": "none"}, "notes_on_the_results": {"notes": ["The plasma frequency is 3.58 eV along c, 3.28 normal to the bc plane and 2.86 along b, with a root mean square of 3.25. On their own k-mesh, these sums have 0.71 states per eV and atom at the Fermi level.", "The resistivity times λ is 15.8 × 10⁻¹⁶ Ω m² at 3° from c, 18.4 at 3° from the normal to the bc plane and 22.2 along b, with a harmonic mean of 18.5."]}, "run_times": {"this_property": ["r²SCAN single point with band energies, 11 runs (10 atoms, 200 k-points): from 8 s (bands at 104 k-points) to 40 s (bands at 1,814 k-points) on 16 vCPUs (AMD EPYC), summing to 4.0 min.", "BoltzTraP2, band interpolation and Boltzmann transport, 4 runs (10 atoms): from 3 s (7 bands, 104 irreducible k-points) to 20 s (7 bands, 2,118 irreducible k-points) on 4 vCPUs (AMD EPYC), summing to 32 s.", "BoltzTraP2, band interpolation and Boltzmann transport (10 atoms, 8 bands, 5,441 irreducible k-points): 70 s on 32 vCPUs (AMD EPYC).", "Together these used 1.7 vCPU-hours."]}}